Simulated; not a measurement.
{"formula": "FrK2Yb(PO4)2", "space_group": "P-3m1", "property": "band gap", "method": {"name": "HSE06, without phonons or spin–orbit coupling", "program": "dft", "known_error": "We have no test on such magnets, and in our tests on 44 magnetic insulators of 3d metals HSE06 missed the measured gap by 0.7 eV on average."}, "notes": ["Spin–orbit coupling, which is left out, splits a partly filled f shell, and may change this gap markedly.", "The remaining notes are on the crystal's structure and ground state.", "Nearly all the compounds of Fr from which the hull is built are copies of like elements' compounds, so a missing competing phase is likelier than usual.", "r²SCAN binds trivalent Yb too weakly, by about 0.6 eV for each Yb atom beyond its usual error, and divalent YbCl₂ by 0.4, in our tests against measurement. It also puts Yb's filled 4f levels too high, which narrows the gap of a compound of divalent Yb or closes it.", "r²SCAN can choose the wrong magnetic order, or give one to a crystal that really has none."], "caution": "The crystal's structure or ground state is in some doubt; see the notes after the results.", "structure": {"cell": {"a": 5.648, "c": 8.009}, "sites": [["Fr", "1a", 0, 0, 0], ["K", "2d", "1/3", "2/3", 0.2541], ["Yb", "1b", 0, 0, 0.5], ["P", "2d", "1/3", "2/3", 0.7258], ["O", "2d", "1/3", "2/3", 0.9148], ["O", "6i", 0.1847, 0.8153, 0.6582]], "relaxed_in": "r²SCAN", "starting_structure": "a guess, made by putting other elements into another crystal's structure, with its cell estimated from like compounds, by learned potentials and a fit to DFT's volumes"}, "values": {"band_gap_eV": 4.41, "gap_type": "direct", "valence_top_at": "A", "conduction_bottom_at": "A", "least_direct_gap_eV": 4.41, "band_gap_with_spin_orbit_eV": null}, "ground_state": {"method": "r²SCAN", "program": "dft", "energy_above_hull_meV_per_atom": 0, "band_gap_eV": 0.92, "band_gap_with_spin_orbit_eV": 0.75, "magnetic_order": "ferromagnetic", "kind_of_order_is_decided_in_this_method": false}, "notes_on_the_results": {"notes": ["Both edges belong to the minority spin.", "HSE06 with spin–orbit coupling isn't set up here for magnets. The change that the coupling makes in r²SCAN would leave a gap of 4.24 eV, but what it does to this partly filled shell there needn't hold in HSE06.", "The remaining notes are on the crystal's structure and ground state.", "The magnetic order is undecided, since the lowest states are too close to rank with confidence.", "The gap depends on the order: in r²SCAN and on the same k-points, another state, with opposed spins and no net moment, has a gap that is 0.08 eV wider."]}, "run_times": {"this_property": ["HSE06 single point with band energies (14 atoms, 36 k-points, bands at 3 k-points, spin-polarised): 2.7 min on 16 vCPUs (Intel Xeon)."]}}